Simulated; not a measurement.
{"material": "amorphous B₇₅N₁₆C₉ at 2.434 g/cm³", "family": "covalent amorphous films", "design": {"base": "B", "second": "N", "second_percent": 16, "third": "C", "third_percent": 9, "fourth": null, "fourth_percent": 0, "packing": 85}, "nominal_atomic_percent": {"B": 75.0, "C": 9.0, "N": 16.0}, "method": "One cell of this glass, which learned potentials quenched from the melt and DFT then relaxed. One cell's values scatter about the glass's. Springs hindered gas molecules from forming while it was hot, and where there is Si they also hinder any O from bonding to C or H. The density is an input. So fast a quench leaves far more dangling bonds than a real film has, and the composition may really crystallise or unmix. VASP then calculated the cells in r²SCAN+rVV10 at one k-point, without spin. A cell counts as relaxed if no force is over 0.15 eV/Å. A learned potential proposes how the ions follow a strain or a field, and directions in which it slides are pinned. That can leave one cell's modulus a fifth too high. The moduli are Voigt's averages, an upper bound. Neighbours are counted within 0.4 Å of the sum of their covalent radii but not across four-membered rings, and their means are over the atoms other than hydrogen. The mean bond length averages each kind of bond's median, and leaves out bonds to hydrogen. The formation energy is from the elements' crystals and molecules, whose runs had their own cutoff and k-meshes, with no correction. The electrons' responses are plain r²SCAN's. The spectrum is of independent electrons on a finer mesh, with the empty bands raised by HSE06's shift. The index is at 633 nm, from ε∞ in a finite field, with that spectrum's dispersion. A defect's absorption can pull a cell's index below √ε∞.", "check_against_measurements": {"summary": "Against measurements on deposited films, at their measured densities, this method's mean error, and its root-mean-square error in a change, were: Young's modulus 15% high and 31% (9 cases, and 4 with no value); index 31% high and 76% (10 cases, and 7 with no value); dielectric constant κ 4% low and 23% (13 cases, and 1 with no value). Over amorphous materials of all sorts, they were 1% high and 2% for 50 bond lengths, and 1% high and 13% for 53 coordination numbers. The index did no better than predicting no change. No formation energy or thermal conductivity was compared.", "properties": {"Young's modulus": {"bar": "missed, with an error in a change of 31%, against a bar of 22% and 143% for predicting no change", "least_change_taken_as_resolved": "37%"}, "dielectric constant κ": {"bar": "missed, with an error in a change of 23%, against a bar of 15% and 40% for predicting no change", "least_change_taken_as_resolved": "27%"}, "mean bond length": {"bar": "missed, with an error in a change of 2.7% among films, against a bar of 2% and 22% for predicting no change", "least_change_taken_as_resolved": "4%"}, "mean coordination number": {"bar": "missed, with an error in a change of 13% (15% among films), against a bar of 10% and 69% for predicting no change", "least_change_taken_as_resolved": "17%"}}, "failed": {"refractive index": "an error in a change of 76%, against a bar of 3.5% and 18% for predicting no change"}}, "atoms_in_the_cell": {"B": 74, "C": 9, "N": 16}, "density_g_per_cm3": 2.434, "mean_coordination": 4.606, "mean_bond_length_angstrom": 1.674, "formation_energy_ev_per_atom": -0.067, "pressure_gpa": 0.274, "hse06_gap_between_levels_at_gamma_ev": 1.064, "failures": ["It gave no elastic constants. The learned potential, which proposes the ions' moves, kept sliding into other minima.", "It gave no response to a field. Its ε∞ was very uneven or far too large, as a level in the gap can make it, and is left out."], "structure_from_the_learned_potential": {"cubic_cell_side_angstrom": 9.175, "positions_angstrom": {"B": [[0.599, 6.658, 6.58], [0.866, 8.508, 6.887], [4.457, 5.669, 4.482], [7.707, 3.232, 4.998], [0.544, 3.604, 7.617], [8.451, 2.117, 3.896], [5.906, 0.57, 2.308], [1.129, 2.127, 5.395], [3.957, 5.627, 2.547], [4.326, 7.53, 4.347], [2.526, 5.25, 0.96], [8.402, 5.551, 6.009], [7.489, 5.186, 1.031], [8.994, 7.491, 1.554], [2.236, 6.36, 5.976], [8.261, 1.576, 7.339], [3.041, 3.228, 7.989], [2.314, 4.373, 5.862], [6.164, 6.163, 7.775], [4.345, 7.79, 6.028], [7.81, 0.534, 8.676], [4.389, 8.926, 2.102], [5.073, 8.811, 8.96], [7.703, 2.793, 0.207], [7.073, 3.879, 7.833], [4.942, 4.282, 0.186], [2.41, 2.159, 4.262], [8.778, 6.237, 0.332], [1.514, 1.601, 8.928], [5.138, 2.27, 7.887], [7.838, 4.924, 2.683], [2.348, 5.792, 3.211], [4.171, 1.757, 0.879], [3.88, 0.422, 6.367], [6.299, 0.708, 5.053], [0.23, 0.94, 6.248], [1.241, 3.896, 2.909], [8.33, 6.944, 5.024], [9.092, 8.491, 5.216], [1.013, 6.257, 8.392], [8.048, 0.463, 4.265], [3.485, 0.091, 8.25], [4.84, 4.366, 6.689], [4.998, 0.725, 7.646], [6.349, 2.5, 5.811], [6.055, 3.627, 4.55], [0.062, 0.619, 0.522], [8.943, 5.45, 7.79], [5.358, 8.519, 3.425], [0.257, 0.547, 7.983], [5.586, 2.232, 3.061], [7.275, 6.998, 0.779], [6.709, 6.284, 2.406], [5.596, 9.022, 6.315], [1.47, 7.861, 5.451], [6.458, 9.071, 7.848], [7.062, 8.876, 3.106], [8.266, 6.502, 3.289], [7.806, 1.582, 5.55], [3.523, 3.451, 2.312], [3.568, 6.131, 8.054], [3.803, 1.576, 5.072], [2.127, 8.93, 1.202], [2.498, 7.064, 4.388], [0.06, 5.698, 1.873], [3.273, 7.19, 2.88], [7.258, 3.345, 3.292], [8.964, 3.83, 3.756], [7.411, 1.47, 2.491], [5.122, 6.604, 3.116], [6.283, 7.643, 8.72], [6.167, 7.544, 6.839], [6.707, 6.021, 5.982], [2.69, 8.419, 6.98]], "C": [[0.911, 3.637, 6.02], [3.883, 4.649, 1.359], [2.819, 5.424, 4.738], [7.607, 7.637, 2.324], [5.299, 2.037, 4.675], [8.01, 1.534, 0.981], [5.525, 4.973, 5.358], [7.427, 5.294, 7.331], [8.891, 4.235, 5.327]], "N": [[2.36, 5.969, 8.885], [5.891, 3.178, 7.079], [5.079, 0.52, 1.028], [4.29, 2.877, 8.882], [4.467, 2.421, 2.178], [3.119, 8.341, 2.005], [2.365, 3.072, 3.106], [1.437, 5.127, 2.064], [6.725, 4.008, 0.24], [2.716, 0.891, 0.298], [3.385, 3.885, 6.761], [8.295, 2.953, 7.967], [0.726, 8.675, 1.264], [4.867, 5.337, 8.122], [1.684, 2.925, 8.394], [3.338, 6.977, 6.87]]}}, "structure_relaxed_by_dft": {"cubic_cell_side_angstrom": 9.175, "positions_angstrom": {"B": [[0.716, 6.513, 6.675], [1.049, 8.236, 7.184], [4.491, 5.756, 4.544], [7.767, 3.251, 5.001], [0.532, 3.681, 7.687], [8.265, 2.188, 3.711], [5.869, 0.545, 2.282], [1.175, 2.123, 5.51], [3.883, 5.654, 2.526], [4.32, 7.563, 4.285], [2.507, 5.221, 0.956], [8.476, 5.545, 6.08], [7.525, 5.161, 1.032], [9.01, 7.547, 1.403], [2.277, 6.376, 5.965], [8.224, 1.516, 7.306], [3.055, 3.277, 8.017], [2.356, 4.407, 5.864], [6.252, 6.185, 7.805], [4.335, 7.841, 5.958], [7.822, 0.452, 8.681], [4.41, 8.842, 1.954], [5.109, 8.83, 8.93], [7.716, 2.752, 0.199], [7.096, 3.88, 7.837], [4.947, 4.276, 0.233], [2.341, 2.222, 4.358], [8.807, 6.239, 0.313], [1.564, 1.62, 8.88], [5.146, 2.302, 7.879], [7.838, 4.999, 2.72], [2.26, 5.817, 3.208], [4.096, 1.723, 0.832], [3.856, 0.418, 6.415], [6.331, 0.837, 5.136], [0.275, 0.953, 6.285], [1.161, 3.848, 2.946], [8.249, 6.937, 5.069], [8.929, 8.463, 4.844], [1.086, 6.549, 8.354], [8.026, 0.527, 4.145], [3.555, 0.077, 8.248], [4.88, 4.423, 6.746], [5.026, 0.758, 7.619], [6.373, 2.549, 5.807], [6.082, 3.755, 4.568], [0.111, 0.636, 0.448], [9.09, 5.353, 7.867], [5.379, 8.433, 3.305], [0.251, 0.443, 7.915], [5.188, 1.83, 3.143], [7.307, 7.016, 0.777], [6.684, 6.318, 2.361], [5.608, 9.023, 6.263], [1.16, 7.786, 5.485], [6.469, 9.116, 7.799], [7.054, 8.848, 3.042], [8.135, 6.527, 3.368], [7.848, 1.584, 5.521], [3.424, 3.385, 2.333], [3.618, 6.181, 8.094], [3.773, 1.688, 5.217], [2.157, 8.934, 1.138], [2.395, 7.061, 4.363], [0.019, 5.563, 1.8], [3.186, 7.216, 2.875], [7.218, 3.506, 3.348], [8.882, 3.898, 3.75], [7.519, 1.307, 2.444], [5.088, 6.564, 3.083], [6.37, 7.696, 8.72], [6.247, 7.584, 6.822], [6.751, 6.032, 6.03], [2.75, 8.347, 7.113]], "C": [[0.978, 3.651, 6.06], [3.853, 4.594, 1.41], [2.863, 5.43, 4.707], [7.692, 7.637, 2.308], [5.252, 2.115, 4.716], [8.034, 1.478, 0.947], [5.561, 5.053, 5.415], [7.488, 5.297, 7.378], [8.953, 4.225, 5.349]], "N": [[2.41, 6.043, 8.938], [5.906, 3.221, 7.092], [5.086, 0.537, 0.973], [4.287, 2.889, 8.897], [4.266, 2.288, 2.193], [3.12, 8.318, 1.93], [2.276, 3.033, 3.154], [1.396, 5.061, 2.056], [6.759, 3.983, 0.272], [2.75, 0.896, 0.25], [3.423, 3.938, 6.791], [8.276, 2.883, 7.954], [0.752, 8.699, 1.188], [4.927, 5.384, 8.185], [1.693, 2.953, 8.416], [3.398, 6.955, 6.838]]}}, "run_times": ["melt and quenches on learned NEPs in LAMMPS, and an anneal on PET-MAD-S 1.6, 6 runs (99 to 101 atoms): 5,002 to 5,908 s each on 4 vCPUs (AMD EPYC).", "r²SCAN+rVV10 relaxation in VASP, 6 runs (99 to 101 atoms): 378 to 1,131 s each on 16 vCPUs (AMD EPYC, Intel Xeon).", "r²SCAN response to a field in VASP, 4 runs (99 to 101 atoms): 608 to 1,146 s each on 16 vCPUs (AMD EPYC).", "r²SCAN+rVV10 force constants in VASP, 4 runs (99 to 101 atoms): 319 to 870 s each on 16 vCPUs (AMD EPYC, Intel Xeon).", "r²SCAN+rVV10 elastic constants in VASP, 5 runs (99 to 101 atoms): 603 to 1,013 s each on 16 vCPUs (AMD EPYC).", "HSE06 levels in VASP, 4 runs (99 to 101 atoms): 46 to 69 s each on 16 vCPUs (AMD EPYC).", "r²SCAN optical spectrum in VASP, 4 runs (99 to 101 atoms): 143 to 463 s each on 16 vCPUs (AMD EPYC, Intel Xeon).", "a step, with no result: 3,221 s on 16 vCPUs (Intel Xeon).", "r²SCAN+rVV10 elastic constants in VASP, with no result: 415 s on 16 vCPUs (AMD EPYC)."]}